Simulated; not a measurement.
{"formula": "CrAu8In2", "space_group": "Immm", "property": "Bader charges", "method": {"name": "r²SCAN, with Bader's analysis of the density", "program": "our DFT code", "known_error": "In our tests on over 100 crystals, our DFT code's and VASP's mean charges of an element differed by 0.01 e in the median, and by about 0.3 e at most, in perchlorates, where our DFT code's match a calculation with all the electrons."}, "notes": ["Sites are numbered by element in the order of the structure's list, and are given only where an element's atoms differ by 0.05 e or more.", "A Bader charge is not an oxidation state: in a salt it's usually smaller, and in an alloy it also counts how the atoms share the space.", "Our own script averages the atoms' charges, and gives any maximum of the density on a bond between two like atoms of a non-metal or metalloid to those atoms.", "Electrons between the atoms, as in an electride, count as an atom's unless the density has a maximum there.", "The values leave out spin–orbit coupling.", "The remaining notes are on the crystal's structure and ground state.", "r²SCAN puts the magnetic metals Cr, Fe and Co too low in energy beside many of their compounds, so one that has been made can seem unstable, most of all where that element is among its competing phases.", "r²SCAN can give a metal moments that are too large, or that the real one lacks, and can choose the wrong order."], "caution": "The crystal's structure or ground state is in some doubt; see the notes after the results.", "structure": {"cell": {"a": 4.464, "b": 7.176, "c": 12.756}, "sites": [["Cr", "2a", 0, 0, 0], ["Au", "4h", 0, 0.2177, 0.5], ["Au", "4j", 0.5, 0, 0.1577], ["Au", "8l", 0, 0.2898, 0.1374], ["In", "4i", 0, 0, 0.3009]], "relaxed_in": "r²SCAN", "starting_structure": "a calculated one from the Alexandria database"}, "values": {"mean_charges_e": {"Cr": 1.03, "Au": -0.36, "In": 0.93}, "charges_of_unlike_sites_e": {"Au1": -0.28, "Au2": -0.32, "Au3": -0.42}, "mean_basin_volumes_Å3": {"Cr": 11.4, "Au": 20.3, "In": 15.2}}, "ground_state": {"method": "r²SCAN", "program": "our DFT code", "energy_above_hull_meV_per_atom": 43, "magnetic_order": "antiferromagnetic", "kind_of_order_is_decided_in_this_method": false}, "notes_on_the_results": {"notes": ["The remaining notes are on the crystal's structure and ground state.", "Started from a learned potential's guess instead, DFT relaxes the crystal into another form, with space group Immm and 19.05 Å³ per atom, which is 6 meV per atom lower, and which the energy above the hull doesn't count.", "In its magnetic order, a distortion shifts atoms by up to 0.01 Å, which is averaged out in the structure that is given."]}, "run_times": {"this_property": ["Our DFT code, r²SCAN single point with Bader charges (22 atoms, 240 k-points, spin-polarised): 54 s on 16 vCPUs (AMD EPYC)."]}}